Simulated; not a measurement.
{"formula": "SrMg11Au", "space_group": "C2/m", "property": "relaxed structure and formation energy", "method": {"name": "r²SCAN", "program": "dft", "known_error": "On alloys and other crystals with few anions or none in our tests, it missed measured formation enthalpies by 0.05 eV per atom and volumes by 1.5% on average. Its competing phases and elements may have used one too. Put on one zero, their energies agreed within 0.13 meV per atom in nine of ten, but about one magnetic run in fifty ended in another state."}, "notes": ["A learned potential took the relaxation's first steps, and DFT finished it. No distortion of lower symmetry was looked for, except any that an order of spins or orbitals brings, so the crystal may be unstable against one.", "The values with spin–orbit coupling rest on a further run, with no atom moved. All the others leave it out.", "The hull is built from a list of measured and predicted phases of these elements, in the same method. Most of those were relaxed by a learned potential and then loosely by DFT, which in a few left the potential's cell as it was.", "In our tests the cohesive energies of 22 transition metals missed by 0.4 eV per atom on average, and a compound carries its elements' errors in proportion.", "The states at the Fermi level are averaged over about 0.1 eV.", "A label such as Mg1 counts that element's sites, in the structure's order.", "The formation energy is relative to fcc Sr (ferromagnetic in r²SCAN, unlike the real metal; the moments lower that metal by about 8 meV per Sr atom), hcp Mg and fcc Au.", "Our list of phases has no other structure of this formula, so none was compared."], "values": {"formation_energy_eV_per_atom": -0.147, "energy_above_hull_meV_per_atom": 24, "cohesive_energy_eV_per_atom": 2.0, "band_gap_eV": 0.0, "states_at_fermi_level_per_eV_per_atom": 0.48, "unenhanced_sommerfeld_coefficient_mJ_per_K2_per_mol_of_atoms": 1.13, "density_g_per_cm3": 2.99, "volume_Å3_per_atom": 23.55, "magnetic_order": "none", "formation_energy_with_spin_orbit_eV_per_atom": -0.15, "band_gap_with_spin_orbit_eV": 0.0, "states_at_fermi_level_with_spin_orbit_per_eV_per_atom": 0.48, "dimensions_of_bonding": 3, "is_polar": false, "nearest_neighbours_Å": {"Mg–Au": 2.85, "Mg–Mg": 2.89, "Sr–Mg": 3.64}, "neighbours": {"Sr": "18 Mg at 3.64 to 3.91 Å and 2 Au at 3.95 Å", "Mg1": "2 Au at 2.89 Å, 8 Mg (4 at 2.97 and 4 at 3.07 Å) and 2 Sr at 3.89 Å [icosahedron]", "Mg2": "10 Mg at 2.89 to 3.23 Å and 2 Sr at 3.91 Å [icosahedron]", "Mg3": "1 Au at 2.85 Å, 9 Mg at 2.97 to 3.36 Å and 2 Sr at 3.64 and 3.69 Å [distorted icosahedron]", "Mg4": "12 Mg at 3.03 to 3.66 Å, 1 Au at 3.08 Å and 1 Sr at 3.64 Å", "Au": "10 Mg (4 at 2.85, 2 at 2.89 and 4 at 3.08 Å) and 2 Sr at 3.95 Å [icosahedron]"}, "lowest_mixture_of_other_formulas": [{"formula": "Sr2Mg17", "space_group": "P6_3/mmc", "share_of_atoms": 0.696, "formation_energy_eV_per_atom": -0.053, "structure_is_from": "the Materials Project"}, {"formula": "Mg3Au", "space_group": "P6_3cm", "share_of_atoms": 0.278, "formation_energy_eV_per_atom": -0.434, "structure_is_from": "the Materials Project"}, {"formula": "SrMg4Au2", "space_group": "P4_2/mnm", "share_of_atoms": 0.026, "formation_energy_eV_per_atom": -0.538, "structure_is_from": "Alexandria"}], "energy_above_that_mixture_meV_per_atom": 24}, "structure": {"cell": {"a": 5.771, "b": 14.554, "c": 7.779, "beta": 110.43}, "sites": [["Sr", "2a", 0, 0, 0], ["Mg", "2c", 0, 0, 0.5], ["Mg", "4e", 0.25, 0.25, 0], ["Mg", "8j", 0.1004, 0.3937, 0.2261], ["Mg", "8j", 0.1827, 0.1728, 0.3602], ["Au", "2d", 0, 0.5, 0.5]], "relaxed_in": "r²SCAN", "before_relaxation": {"source": "a calculated one from the Alexandria database", "space_group": "C2/m", "cell": {"a": 5.722, "b": 14.696, "c": 7.825, "beta": 109.69}, "sites": [["Sr", "2a", 0, 0, 0], ["Mg", "2c", 0, 0, 0.5], ["Mg", "4e", 0.25, 0.25, 0], ["Mg", "8j", 0.0992, 0.394, 0.2239], ["Mg", "8j", 0.1795, 0.1743, 0.3604], ["Au", "2d", 0, 0.5, 0.5]]}}, "notes_on_the_results": {"notes": ["The relaxed crystal is itself among the listed phases, one from Alexandria.", "No moments survive from a start with parallel spins."]}, "run_times": {"relaxation_and_ground_state": ["The learned potential PET-MAD, first guess at the structure, which DFT may not use (13 atoms): 10 s on 4 vCPUs (Intel Xeon).", "r²SCAN single point, 2 runs (13 atoms): 17 s (120 k-points, light settings) and 22 s (36 k-points, spin-polarised) on 4 vCPUs (AMD EPYC).", "r²SCAN single point, 2 runs (13 atoms): 13 s (120 k-points, spin-polarised, light settings) and 21 s (375 k-points) on 16 vCPUs (AMD EPYC).", "r²SCAN relaxation (13 atoms, 160 k-points, 4 steps): 10 s on 16 vCPUs (AMD EPYC).", "r²SCAN single point with band energies (13 atoms, 192 k-points, bands at 243 k-points): 18 s on 16 vCPUs (AMD EPYC).", "r²SCAN single point with density of states (13 atoms, 80 k-points, 640-point k-mesh for the density of states): 15 s on 16 vCPUs (AMD EPYC).", "r²SCAN+SOC single point with density of states (13 atoms, 80 k-points, 640-point k-mesh for the density of states): 60 s on 16 vCPUs (AMD EPYC).", "Together these used 40 vCPU-minutes."]}}